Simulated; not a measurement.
{"formula": "NiPdAs6", "space_group": "C2/m", "property": "Bader charges", "method": {"name": "r²SCAN, with Bader's analysis of the density", "program": "our DFT code", "known_error": "In our tests on over 100 crystals, our DFT code's and VASP's mean charges of an element differed by 0.01 e in the median, and by about 0.3 e at most, in perchlorates, where our DFT code's match a calculation with all the electrons."}, "notes": ["Sites are numbered by element in the order of the structure's list, and are given only where an element's atoms differ by 0.05 e or more.", "A Bader charge is not an oxidation state: in a salt it's usually smaller, and in an alloy it also counts how the atoms share the space.", "Our own script averages the atoms' charges, and gives any maximum of the density on a bond between two like atoms of a non-metal or metalloid to those atoms.", "Electrons between the atoms, as in an electride, count as an atom's unless the density has a maximum there."], "structure": {"cell": {"a": 12.003, "b": 8.509, "c": 8.515, "beta": 134.76}, "sites": [["Ni", "4e", 0.25, 0.25, 0], ["Pd", "4f", 0.25, 0.25, 0.5], ["As", "4i", 0.142, 0, 0.2847], ["As", "4i", 0.1517, 0, 0.9975], ["As", "8j", 0.0093, 0.3514, 0.6564], ["As", "8j", 0.1484, 0.353, 0.1405]], "relaxed_in": "r²SCAN", "starting_structure": "a calculated one from the Alexandria database"}, "values": {"mean_charges_e": {"Ni": 0.14, "Pd": -0.12, "As": 0.0}, "charges_of_unlike_sites_e": {"As1": 0.04, "As2": -0.04, "As3": -0.01, "As4": 0.0}, "mean_basin_volumes_Å3": {"Ni": 12.2, "Pd": 17.7, "As": 20.5}}, "ground_state": {"method": "r²SCAN", "program": "our DFT code", "energy_above_hull_meV_per_atom": 39, "magnetic_order": "none"}, "run_times": {"this_property": ["Our DFT code, r²SCAN single point with Bader charges (16 atoms, 256 k-points): 44 s on 16 vCPUs (Intel Xeon)."]}}